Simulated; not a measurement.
{"formula": "MgZn2Rh3O8", "space_group": "R-3m", "property": "electric field gradients and quadrupole couplings", "method": {"name": "r²SCAN", "program": "dft", "known_error": "In our tests on 74 crystals, none a known magnet or with a U, 83 quadrupole couplings lay typically 10% from the measured ones, but small ones can be far off, and in four salts with nearly degenerate d orbitals Fe's Mössbauer splittings were mostly 1.6 to 3 times too large."}, "notes": ["The gradients are for atoms at rest. Vzz is the tensor's principal value of largest size. A coupling is the size of eQVzz/h, for the isotope's tabulated quadrupole moment Q (Stone, IAEA, INDC(NDS)-0833, 2021). A site's number counts its element's sites in the structure's order.", "The gradients are those of the magnetic state, whose order, uneven filling of the orbitals or slight distortion can give a site a gradient or an asymmetry that the structure's symmetry forbids. Where it makes a site's atoms differ, the largest is given. An NQR line leaves out the hyperfine field of that order, which would split it.", "The remaining notes are on the crystal's structure and ground state.", "Without a U, r²SCAN can turn an insulating oxide or halide with moments into a metal.", "r²SCAN can give a metal moments that are too large, or that the real one lacks, and can choose the wrong order."], "caution": "Some of these results are doubtful; see the notes after them.", "values": {"sites": {"Mg": {"Vzz_1e21_V_per_m2": 0.12, "asymmetry": 0.0, "isotope": "25Mg", "quadrupole_coupling_size_MHz": 0.584, "highest_NQR_line_MHz": 0.175}, "Zn": {"Vzz_1e21_V_per_m2": 2.02, "asymmetry": 0.0, "Vzz_axis": "along c (towards a neighbouring O)", "isotope": "67Zn", "quadrupole_coupling_size_MHz": 5.95, "highest_NQR_line_MHz": 1.78}, "Rh": {"Vzz_1e21_V_per_m2": -3.77, "asymmetry": 1.0}, "O1": {"Vzz_1e21_V_per_m2": -0.07, "asymmetry": 0.0, "isotope": "17O", "quadrupole_coupling_size_MHz": 0.046, "highest_NQR_line_MHz": 0.014}, "O2": {"Vzz_1e21_V_per_m2": -6.83, "asymmetry": 0.04, "isotope": "17O", "quadrupole_coupling_size_MHz": 4.23, "highest_NQR_line_MHz": 1.27}}}, "structure": {"cell": {"a": 6.06, "c": 14.317}, "sites": [["Mg", "3a", 0, 0, 0], ["Zn", "6c", 0, 0, 0.3827], ["Rh", "9d", 0.5, 0, 0.5], ["O", "6c", 0, 0, 0.2412], ["O", "18h", 0.1544, 0.8456, 0.0889]], "relaxed_in": "r²SCAN", "starting_structure": "a guess, made by putting other elements into another crystal's structure, and relaxing or resizing it with learned potentials"}, "ground_state": {"method": "r²SCAN", "program": "dft", "energy_above_hull_meV_per_atom": 0, "magnetic_order": "antiferromagnetic", "kind_of_order_is_decided_in_this_method": false}, "notes_on_the_results": {"notes": ["At Mg, Rh, O1 and O2, a coarser mesh of k-points may change the gradient by up to a quarter, or by 0.04 × 10²¹ V/m² where it is small.", "Where the asymmetry is near 1, Vzz's sign and axis say little.", "The remaining notes are on the crystal's structure and ground state.", "The magnetic order is undecided, since the lowest states are too close to rank with confidence.", "The ground state's Fermi level lies about 0.2 eV below a gap of about 1.3 eV, with 2 holes between them for every 28 atoms."]}, "run_times": {"this_property": ["r²SCAN single point with electric field gradients, 2 runs (28 atoms, spin-polarised): 30 s (196 k-points) and 58 s (392 k-points) on 16 vCPUs (AMD EPYC)."]}}